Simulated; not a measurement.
{"formula": "YCoNi", "space_group": "P-6m2", "property": "optical response and colour of a metal", "method": {"name": "r²SCAN", "program": "dft", "known_error": "In our tests on 21 metals, its reflectance near 633 nm missed the measured one by 4 percentage points in the median, but by 19 to 28 in copper, TiN and AuAl₂, and in an earlier test by 38 in VN."}, "notes": ["The spectrum is that of independent particles, without local fields or spin–orbit coupling. The free electrons' damping isn't calculated, but taken as 0.1 eV. The transitions between bands are smeared by 0.1 eV, and their lifetimes, which would smooth peaks and dips, are left out.", "A reflectance is a flat surface's at normal incidence, and the colour is that of its mirror reflection in daylight. They and ε are means over polarisations. The film is free-standing and has that mean ε, and the sunlight is AM1.5G. The sphere is far smaller than the wavelength, and a value for a range is a mean over photon energy.", "These are the figures of the magnetic order that is given, and can change much with that order. The plasma energy and colour can be far off if the moments are false. Its magnetic order, with its orbitals, has less symmetry than the structure, and so adds to any difference between polarisations. Domains, or warmth, would average that part out.", "The lowest plasmon is taken as the first energy at which ε₁ rises through zero with an ε₂ under 2, or under 5 if that zero is sharp. The strongest peak of energy loss can lie far higher. Over 8 eV ε₁ often grazes zero, so the plasmon can be many eV wide, and another zero could have counted. Its energy hasn't been tested against measurement.", "The remaining notes are on the crystal's structure and ground state.", "r²SCAN puts the magnetic metals Cr, Fe and Co too low in energy beside many of their compounds, so one that has been made can seem unstable, most of all where that element is among its competing phases.", "A non-collinear magnetic order, of which none was calculated, may be lower.", "r²SCAN can give a metal moments that are too large, or that the real one lacks, and can choose the wrong order."], "caution": "The crystal's structure or ground state is in some doubt; see the notes after the results.", "structure": {"cell": {"a": 3.95, "c": 3.814}, "sites": [["Y", "1a", 0, 0, 0], ["Co", "1d", "1/3", "2/3", 0.5], ["Ni", "1f", "2/3", "1/3", 0.5]], "relaxed_in": "r²SCAN", "starting_structure": "a calculated one from the Alexandria database"}, "values": {"unscreened_plasma_energy_of_free_electrons_eV": 1.86, "polarisation_of_plasmon_and_onset": "across c", "lowest_plasmon_eV": 12.77, "interband_onset_eV": null, "reflectance_percent": {"450 nm": 60, "550 nm": 58, "633 nm": 58, "650 nm": 58}, "permittivity_at_633_nm": {"ε1": 0.47, "ε2": 28}, "interband_ε2": {"0.5 eV": 43, "0.75 eV": 42, "1 eV": 43, "1.25 eV": 42, "1.5 eV": 35, "2 eV": 27, "3 eV": 15, "5 eV": 4.9}, "colour_CIELAB": {"L*": 81, "a*": -1, "b*": -2, "C*": 2}, "sunlight_absorbed_by_an_opaque_piece_percent": 40, "daylight_through_a_10_nm_film_percent": 16, "width_of_hyperbolic_range_eV": null, "absorption_of_a_small_sphere_in_water_um2_per_um3": {"400 to 700 nm": 12, "700 to 1350 nm": 3.7}, "mean_interband_ε2_from_800_to_2500_nm": 41}, "ground_state": {"method": "r²SCAN", "program": "dft", "energy_above_hull_meV_per_atom": 121, "magnetic_order": "antiferromagnetic"}, "notes_on_the_results": {"notes": ["The free electrons' plasma energy is 1.86 eV (2.0 across c and 1.6 along c). The plasmon is given for light polarised across c, where the crystal conducts best. That polarisation's ε₁ first rises through zero at 0.18 eV, but with an ε₂ of 78 that is too damped to count as a plasmon. The lowest zero that is sharp, or has little loss, is the plasmon at 12.77 eV.", "Up to 8 eV, the mean ε₂ of the transitions between bands has a local peak of 44 at 1.0 eV. For light polarised across c, the ε₂ of the transitions between bands is already over 1 at 0.3 eV, the lowest energy that is looked at, so no onset is given. A clear window, in which it stays under 1 just above the plasmon, is looked for only where the plasmon lies under 5 eV.", "At 633 nm, by axis, ε is −2.1 + 32i across c and 5.7 + 20i along c. Depending on the polarisation, it reflects 62% across c and 50% along c, a contrast of 13 points by the unrounded values.", "The absorption of a small sphere of it in water has no strong, clear peak between 0.5 and 5 eV, but rises to 108 μm² per μm³ by 5 eV. The sphere's plasmon needs ε₁ near −3.5 and a small ε₂.", "From 1.56 eV to 2.74 eV, ε₁ is negative for one polarisation and positive for another. But to count as hyperbolic it has to be larger in size than ε₂ in both, and no such range is 0.05 eV wide. Within that stretch it comes nearest at 2.30 eV, where ε is −5.3 + 29i across c and 4.0 + 20i along c.", "The order of its spins splits polarisations that the structure makes alike, so its contrast between polarisations and any hyperbolic range may owe something to that order, and aren't given as values.", "The remaining notes are on the crystal's structure and ground state.", "Another structure of this formula, one from the Materials Project in space group Imma, lies 61 meV per atom below the crystal.", "In its magnetic order, a distortion strains the crystal by up to 0.4% and shifts atoms by up to 0.01 Å, which is averaged out in the structure that is given."]}, "run_times": {"this_property": ["r²SCAN single point with independent-particle optics (6 atoms, 810 k-points, 405-point k-mesh for the optics, 109 bands, k·p interpolation between the k-points, spin-polarised): 3.7 min on 4 vCPUs (Intel Xeon)."]}}